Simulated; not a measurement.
{"formula": "Ba5In", "space_group": "P4/mmm", "property": "a calculation that gave no result", "of": {"calculation": "magnetocrystalline anisotropy", "settings": {"functional": "r2SCAN", "self-consistent": false}}, "method": {"name": "magnetocrystalline anisotropy, for the crystal as relaxed in r²SCAN", "program": "dft"}, "caution": "The crystal's structure or ground state is in some doubt; see the notes after the results.", "structure": {"cell": {"a": 4.276, "c": 19.04}, "sites": [["Ba", "1a", 0, 0, 0], ["Ba", "2g", 0, 0, 0.3924], ["Ba", "2h", 0.5, 0.5, 0.193], ["In", "1d", 0.5, 0.5, 0.5]], "relaxed_in": "r²SCAN", "starting_structure": "a calculated one from the Alexandria database"}, "ground_state": {"method": "r²SCAN", "program": "dft", "energy_above_hull_meV_per_atom": 24, "magnetic_order": "antiferromagnetic"}, "notes_on_the_results": {"notes": ["The anisotropy is not settled, since the spins' response to spin–orbit coupling could not be solved.", "The remaining notes are on the crystal's structure and ground state.", "DFT often gives a metal weak moments that the real one lacks, so this one's may not be real."]}, "run_times": {"this_calculation": ["r²SCAN single point with force-theorem magnetic anisotropy, stopped by an error (12 atoms, 81 k-points, spin-polarised): 77 s on 16 vCPUs (AMD EPYC)."]}}